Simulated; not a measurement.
{"formula": "Bi2GaS4Cl", "space_group": "C2/m", "property": "band gap", "method": {"name": "HSE06, without phonons or spin–orbit coupling, but for the values that name the coupling", "program": "dft", "known_error": "In our tests on 56 compounds of Tl, Pb or Bi, HSE06 without spin–orbit coupling missed the measured gap by 0.5 eV on average, and was usually too wide."}, "notes": ["HSE06's band edges were sought on its k-mesh, at points where the ground state's bands lie at or near their edges, and where its own levels pointed to a narrower gap. So a place that symmetry doesn't fix is usually taken from those bands, and is only rough.", "The change that spin–orbit coupling makes to the gap is from HSE06 made self-consistent with it.", "In our tests on 16 gaps under 4 eV, HSE06 with the coupling was 0.2 eV narrower than measured on average, and it can be 1 eV narrower in an ionic crystal.", "Coordinates of k are in the reciprocal axes of the conventional cell."], "structure": {"cell": {"a": 12.059, "b": 3.823, "c": 8.806, "beta": 117.21}, "sites": [["Bi", "4i", 0.2019, 0, 0.7414], ["Ga", "2a", 0, 0, 0], ["S", "4i", 0.1558, 0, 0.293], ["S", "4i", 0.3855, 0, 0.0593], ["Cl", "2d", 0, 0.5, 0.5]], "relaxed_in": "r²SCAN+rVV10", "starting_structure": "a calculated one from the Open Quantum Materials Database"}, "values": {"band_gap_eV": 2.14, "gap_type": "indirect", "valence_top_at": "Γ", "conduction_bottom_at": "near k = (0.37, 0, −0.35)", "least_direct_gap_eV": 2.18, "least_direct_gap_at": "near k = (0.37, 0, −0.35)", "band_gap_with_spin_orbit_eV": 1.95, "least_direct_gap_with_spin_orbit_eV": 2.01}, "ground_state": {"method": "r²SCAN+rVV10", "program": "dft", "energy_above_hull_meV_per_atom": 36, "band_gap_eV": 1.71, "band_gap_with_spin_orbit_eV": 1.55, "magnetic_order": "none"}, "notes_on_the_results": {"notes": ["At their nearest, the two edges' k-points lie 0.26 Å⁻¹ apart."]}, "run_times": {"this_property": ["HSE06 single point with band energies, 2 runs (8 atoms): 6 s (24 k-points, bands at 2 k-points) and 23 s (54 k-points, bands at 7 k-points) on 16 vCPUs (Intel Xeon).", "HSE06+SOC single point with band energies (8 atoms, 24 k-points, bands at 2 k-points): 39 s on 16 vCPUs (Intel Xeon).", "Together these used 18 vCPU-minutes."]}}